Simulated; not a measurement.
{"formula": "K2AgVCl6", "space_group": "I4/m", "property": "magnetic ground state among collinear orders", "method": {"name": "r²SCAN+U+rVV10 (U = 1 eV on V)", "program": "dft", "known_error": "On oxides and halides with a U in our tests, it told rightly whether a magnet has a net moment or is an antiferromagnet in 158 of 184, missed measured ordered moments by 0.3 μB on average, and gave an order to 10 of 11 that really have none. Its competing phases and elements may have used any of our builds. Put on one zero, their energies agreed within 0.13 meV per atom in nine of ten, but about one magnetic run in fifty ended in another state."}, "notes": ["The moments are spins alone, and a site's is that within a sphere whose radius is about 0.4 of its atom's shortest bond.", "In our tests on five chlorides and bromides, the gap in r²SCAN with a U was up to 1.5 eV too narrow."], "caution": "Some of these results are doubtful; see the notes after them.", "values": {"magnetic_order": "antiferromagnetic", "kind_of_order_is_decided_in_this_method": true, "net_moment_μB_per_formula_unit": 0.0, "site_moments_μB": {"V": [1.77, -1.77]}, "list_of_orders": [{"order": "the ground state's order (spins opposed in all of the V–V pairs at 6.87 Å and half at 7.12 Å)", "energy_meV_per_magnetic_atom": -1.9}, {"order": "spins opposed in half of the V–V pairs at 6.87 Å and half at 7.12 Å", "energy_meV_per_magnetic_atom": -1.4}, {"order": "spins opposed in none of the V–V pairs at 6.87 Å and all at 7.12 Å", "energy_meV_per_magnetic_atom": -1.0}, {"order": "parallel spins", "energy_meV_per_magnetic_atom": 0}]}, "structure": {"cell": {"a": 6.87, "c": 10.406}, "sites": [["K", "4d", 0, 0.5, 0.25], ["Ag", "2a", 0, 0, 0], ["V", "2b", 0, 0, 0.5], ["Cl", "4e", 0, 0, 0.2646], ["Cl", "8h", 0.2012, 0.3279, 0]], "relaxed_in": "r²SCAN+U+rVV10 (U = 1 eV on V)", "starting_structure": "a calculated one from the Alexandria database"}, "ground_state": {"method": "r²SCAN+U+rVV10", "program": "dft", "energy_above_hull_meV_per_atom": 4}, "notes_on_the_results": {"notes": ["By their coarse meshes of k-points, the list's energies can be several meV off.", "The crystal's relaxation began in space group P-1 with 10 atoms in the primitive cell, and ended within 0.03 Å of the higher symmetry of space group I4/m.", "Spins are opposed in all of the V–V pairs at 6.87 Å and in half at 7.12 Å. The spins form alternating (1 −1 0) layers, 4.9 Å apart. With its spins parallel, the net moment is 2.00 μB per formula unit, which counts the spin outside the spheres too.", "This is the lowest state found from five collinear starts. The list's distances and energies, per V, are from rougher runs with fewer k-points, on the structure relaxed from parallel spins. With the two compared states relaxed and with the full k-points, this state lies 1.9 meV per V below parallel spins. The list leaves out the state without moments, which lies at +1910.", "The electrons with a U may settle in several states, and this is the lowest that a search found in this cell."]}}